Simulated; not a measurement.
{"formula": "La6SbO12", "space_group": "R-3", "property": "surface energy and work function", "of": {"face": "(2 1 -3 1)", "termination": "O, with O at 0.30 Å and 2 O at 0.44 Å beneath it as cut"}, "method": {"name": "r²SCAN on a slab", "program": "dft", "known_error": "In our r²SCAN tests on four faces of Fe and Ni, work functions were 0.25 to 1.0 eV too low, and Fe's mean surface energy matched measurement; other magnets' are untested."}, "notes": ["The slab was started in the crystal's magnetic order, and no other was tried at the face.", "The surface stress is rough: in our test on one face of a metal, it went from 0.8 to 1.9 N/m with the mesh and the thickness.", "The cut breaks 10.4 La–O (2.34 to 2.69 Å) and 2.1 Sb–O (2.03 Å) bonds per nm², for the two new faces together.", "The slab is bare and stoichiometric. A learned potential (PET-OMat) chose its cut and starting positions, from which r²SCAN relaxed it. A reconstruction may have been missed, and no other thickness was tried.", "The values leave out spin–orbit coupling.", "The remaining notes are on the crystal's structure and ground state.", "r²SCAN can give a metal moments that are too large, or that the real one lacks, and can choose the wrong order."], "caution": "The crystal's structure or ground state is in some doubt; see the notes after the results.", "values": {"surface_energy_J_per_m2": 0.67, "work_function_eV": 5.26, "tensile_surface_stress_averaged_over_directions_N_per_m": 1.1, "outer_atoms_move_out_from_slab_middle_A": {"O": -0.38}}, "structure": {"cell": {"a": 10.362, "c": 9.907}, "sites": [["La", "18f", 0.051, 0.2581, 0.6534], ["Sb", "3a", 0, 0, 0], ["O", "18f", 0.0383, 0.2275, 0.4043], ["O", "18f", 0.0419, 0.1835, 0.8929]], "relaxed_in": "r²SCAN", "starting_structure": "a calculated one from the Alexandria database", "slab": {"atoms": 76, "thickness_A": 12.8, "surface_cell": {"a": 6.83, "b": 14.34, "gamma": 102.4}}}, "ground_state": {"method": "r²SCAN", "program": "dft", "energy_above_hull_meV_per_atom": 49, "magnetic_order": "ferromagnetic"}, "notes_on_the_results": {"notes": ["The slab has a gap of 0.18 eV, at whose middle the Fermi level is taken.", "The remaining notes are on the crystal's structure and ground state.", "The ground state's Fermi level lies less than 0.1 eV below a gap of about 4.1 eV, with 1 hole between them for every 19 atoms. The crystal's carriers and moments are those of holes in its anions' p bands. A functional without exact exchange spreads such holes too far, and so can a hybrid on the same symmetric structure. A real crystal would probably trap them, on single anions or in bonds between two, and not be a magnetic metal."]}, "run_times": {"this_property": ["The learned potential PET-OMat, first guess at the structure, which DFT may not use (19 atoms): 10 s on 4 vCPUs (Intel Xeon).", "The learned potential PET-OMat, screening and relaxations of candidate slabs, 5 runs: from 10 s (at most 96 atoms) to 5.8 min (at most 96 atoms, 13 faces) on 16 vCPUs (AMD EPYC), summing to 16 min.", "r²SCAN relaxation in a fixed cell, 3 runs (spin-polarised, cell with vacuum): from 2.3 min (38 atoms, 36 k-points, 8 steps) to 11 min (114 atoms, 12 k-points, 8 steps) on 16 vCPUs (AMD EPYC), summing to 20 min.", "r²SCAN single point, 6 runs (spin-polarised): from 94 s (19 atoms, 640 k-points) to 6.8 min (114 atoms, 24 k-points, cell with vacuum) on 16 vCPUs (AMD EPYC), summing to 19 min.", "r²SCAN single point with band energies, 3 runs (spin-polarised, cell with vacuum): from 2.3 min (38 atoms, 64 k-points, bands at 20 k-points) to 10 min (114 atoms, 24 k-points, bands at 11 k-points) on 16 vCPUs (AMD EPYC), summing to 18 min.", "Together these used 19 vCPU-hours.", "These runs were for 3 cuts of its faces together."]}}